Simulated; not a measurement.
{"formula": "Y3MgN", "space_group": "Pm-3m", "property": "Bader charges", "method": {"name": "r²SCAN, with Bader's analysis of the density", "program": "our DFT code", "known_error": "In our tests on over 100 crystals, our DFT code's and VASP's mean charges of an element differed by 0.01 e in the median, and by about 0.3 e at most, in perchlorates, where our DFT code's match a calculation with all the electrons."}, "notes": ["A Bader charge is not an oxidation state: in a salt it's usually smaller, and in an alloy it also counts how the atoms share the space.", "Our own script averages the atoms' charges, and gives any maximum of the density on a bond between two like atoms of a non-metal or metalloid to those atoms.", "Electrons between the atoms, as in an electride, count as an atom's unless the density has a maximum there."], "structure": {"cell": {"a": 4.88}, "sites": [["Y", "3c", 0, 0.5, 0.5], ["Mg", "1a", 0, 0, 0], ["N", "1b", 0.5, 0.5, 0.5]], "relaxed_in": "r²SCAN", "starting_structure": "a calculated one, made by putting other elements into a structure from the Materials Project or the Crystallography Open Database and relaxing it with the learned potential PET-OMat"}, "values": {"mean_charges_e": {"Y": 1.17, "Mg": -1.4, "N": -2.1}, "mean_basin_volumes_Å3": {"Y": 21.3, "Mg": 35.3, "N": 16.9}}, "ground_state": {"method": "r²SCAN", "program": "our DFT code", "energy_above_hull_meV_per_atom": 2, "magnetic_order": "none"}, "run_times": {"this_property": ["Our DFT code, r²SCAN single point with Bader charges (5 atoms, 686 k-points): 9 s on 4 vCPUs (AMD EPYC)."]}}